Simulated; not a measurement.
{"formula": "Sr4NbVO8", "space_group": "Cmmm", "property": "band gap and magnetic moments under pressure", "method": {"name": "r²SCAN+U (U = 1 eV on V), from cells of slightly less and more volume with the shape and atoms relaxed, at 0 K", "program": "dft", "known_error": "In our tests of r²SCAN on nine mostly stiff crystals without moments, the gap's dE/d ln V was on average 1.0 eV from the measured one and its dE/dP 7 meV per GPa, though a soft crystal's error per GPa can be many times that, and those tests say nothing of a magnet's slopes."}, "notes": ["The remaining notes are on the crystal's structure and ground state.", "In our tests on oxides, the gap in r²SCAN with a U missed measured ones by 0.5 eV on average, and was about as often too wide as too narrow.", "r²SCAN+U can choose the wrong magnetic order, or give one to a crystal that really has none."], "caution": "Some of these results are doubtful; see the notes after them.", "structure": {"cell": {"a": 5.606, "b": 12.609, "c": 5.566}, "sites": [["Sr", "4i", 0, 0.3563, 0], ["Sr", "4j", 0, 0.1474, 0.5], ["Nb", "2a", 0, 0, 0], ["V", "2c", 0.5, 0, 0.5], ["O", "4i", 0, 0.1607, 0], ["O", "4j", 0, 0.3401, 0.5], ["O", "8o", 0.248, 0, 0.248]], "relaxed_in": "r²SCAN+U (U = 1 eV on V)", "starting_structure": "a guess, made by putting other elements into another crystal's structure, and relaxing or resizing it with learned potentials"}, "values": {"gap_slope_with_pressure_meV_per_GPa": -16.8, "gap_slope_with_log_volume_eV": 2.23, "least_direct_gap_slope_with_log_volume_eV": 1.47, "log_moment_slope_with_log_volume": 0.33, "hydrostatic_bulk_modulus_GPa": 133}, "ground_state": {"method": "r²SCAN+U", "program": "dft", "energy_above_hull_meV_per_atom": 0, "band_gap_eV": 1.12, "magnetic_order": "antiferromagnetic"}, "notes_on_the_results": {"notes": ["With 2% less and more volume (steps of 0.02 in ln V), and the shape and atoms relaxed, in the same magnetic order, the pressure changes by +2.78 and −2.52 GPa, which is a bulk modulus of 133 GPa. Each 1% of volume changes a by 0.33%, b by 0.32% and c by 0.35%.", "The r²SCAN+U gap changes by −45 meV when squeezed and by +44 meV when stretched, so dE/d ln V is 2.23 eV and dE/dP is −16.8 meV per GPa.", "The least direct gap changes by −30 meV when squeezed and by +29 meV when stretched, so its dE/d ln V is 1.47 eV and its dE/dP is −11.1 meV per GPa.", "The integral of the spin density's size, which is 0.15 μB per atom, changes by −0.68% when squeezed and by +0.66% when stretched, so d ln m/d ln V is 0.33.", "Its elastic constants didn't settle whether the structure is mechanically stable, and these results are for it with its symmetry kept."]}, "run_times": {"this_property": ["r²SCAN+U relaxation in a fixed cell, 7 runs (28 atoms, 120 k-points, spin-polarised): from 47 s (2 steps) to 1.9 min (5 steps) on 16 vCPUs (AMD EPYC), summing to 9.0 min.", "r²SCAN+U single point with band energies, 3 runs (28 atoms, 120 k-points, bands at 51 k-points, spin-polarised): 39 to 53 s each on 16 vCPUs (AMD EPYC), summing to 2.3 min.", "Together these used 3.0 vCPU-hours."]}}